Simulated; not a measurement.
{"title": "On SrF₂(111), AlCl(CH₃)₂ hands one CH₃ to one Sr atom, and leaves with one of the surface's halogen atoms", "sort": "barrier of a ligand exchange", "process": "A model of a step in thermal atomic layer etching. Materials and reagents are varied systematically, so this pair needn't be a known or workable etch.", "equation": "F* + AlCl(CH₃)₂ → CH₃* + AlFCl(CH₃)", "notation": "A star marks what is bound to the surface. Each gas is the one written molecule, though some would condense or form dimers, as those of Al and Ga do strongly.", "surface": "SrF₂(111). The reacting atom is one of the top Sr atoms, chosen for its low coordination. It starts with 7 F as neighbours, of which no F is terminal. Only paths that hand the ligand to that atom were searched.", "series": [{"series": "On fluorides and fluorinated surfaces, AlCl(CH₃)₂ hands one CH₃ to a metal atom, and leaves with one of the surface's halogen atoms", "what_changes": "the surface", "here": "SrF₂(111)"}, {"series": "On the (111) face of a fluorite difluoride, AlCl(CH₃)₂ hands one CH₃ to a metal atom, and leaves with one of the surface's halogen atoms", "what_changes": "the compound", "here": "SrF₂"}, {"series": "On SrF₂(111), a reagent hands one CH₃ to one Sr atom, and leaves with one of the surface's halogen atoms", "what_changes": "the reagent", "here": "AlCl(CH₃)₂"}, {"series": "On SrF₂(111), a compound of Al hands one CH₃ to one Sr atom, and leaves with one of the surface's halogen atoms", "what_changes": "the ligands that stay", "here": "AlCl(CH₃)₂"}, {"series": "On SrF₂(111), AlCl(CH₃)₂ hands one CH₃ after another to one Sr atom", "what_changes": "the number that the atom has already", "here": 0}], "method": {"slab": "The slab was cut from the crystal, at r²SCAN+rVV10's lattice, as a stoichiometric and nonpolar one whose ending the learned potential PET-MAD chose. Both its sides were relaxed in r²SCAN+rVV10 before its lowest atoms were held. For this record DFT relaxed all but the 18 held atoms of the slab's 81 (Sr₂₇F₅₄), in a periodic cell of 12.23 by 12.23 Å at 60° (1.29 nm²) that is 25 Å high.", "dft": "Plane-wave PAW DFT, with a cutoff of 570 eV (around which the plane waves fade out), the Γ point alone, Gaussian smearing of 0.02 eV and a dipole correction. Each gas is one molecule in a box, at the same cutoff. Structures were converged on r²SCAN+rVV10's own forces, to 0.03 eV/Å unless a doubt says otherwise, by our optimiser, in which a learned potential only chooses the next point. Each energy is then a single point with a search for lower electronic states, magnetic ones included. The values in HSE06-D3(BJ), rev-vdW-DF2, RPBE and ωB97M-V are such single points on r²SCAN+rVV10's structures, and not those methods' own minima or saddles. RPBE has no dispersion term, so can put a state that dispersion binds, as it does a large adsorbed molecule, far too high.", "search": "Paths were searched with the potential PET-MAD (PET-MAD-S 1.6, learned from r²SCAN without spin), with D3(BJ) added. From 32 choices of reacting atoms it relaxed 226 poses with the bonds half made, tried to climb from 30 of them to saddles, and drove the bonds from 20 other starts, and found 21 paths, repeats included. The choices were of these sorts: Al goes to a bridging F of the same Sr atom; Al goes to a bridging F that isn't bonded to that Sr atom. 3 of the lowest paths were then tried in DFT. The record gives one that runs downhill from the gas if there is one, and otherwise the lowest, preferring those without side reactions. Each saddle has a negative curvature in DFT, and was followed down on both sides. A lower path, or another reaction altogether, may exist. Any barrier between the gas and the path's start wasn't searched for in DFT. Where a path's products lie above its saddle, it was ranked mostly by their energy in the potential. The potential also searched for deeper bound states, from about 30 starts in which the ligand had already passed. In r²SCAN+rVV10, none had a rise to the products over 0.1 eV above the path's largest.", "zero_point_terms": "They are harmonic, from the vibrations of 14 atoms at and around the reacting bonds, with all the others held.", "warnings": "The optimiser's points go through the program's interface for dynamics, which can warn of a trajectory's energy whenever the search jumps to an unrelated structure. A real change of electronic state at a given structure shows against its single point, and is then listed as a doubt."}, "known_errors": ["This sort missed our check against the temperatures at which chlorosilanes begin to exchange Cl for F on fluoride powders, which tests only an order. Over 14 cases, the path's highest point over the free reagent in r²SCAN+rVV10 put 16 of 22 like pairs (73%) in the measured order, where the mark was 75% and chance gives 50%. No other reagent or sort of surface was tested. Si(CH₃)₄, which doesn't react, lay above SiCl₄ on 5 of the 5 fluorides that have both values, where the mark was 5 of 6. No single step's measured barrier was found.", "A search with twice the effort and another seed led DFT to a highest saddle or a product over 0.1 eV lower in 8 of 28 repeated cases (by up to 1.19 eV), and to another sort of outcome in 3. On bare oxides alone, it found a lower one in 4 of 7. A finer k-mesh changed 14 cases' energies by 0.003 eV on average (0.4% of their mean size), and by at most 0.01.", "Molecules and crystals passed our check of the changes between like cases, against measured or tabulated enthalpies, which include the vibrations that these energies lack. r²SCAN+rVV10's mean errors, with their shares of the enthalpies' mean size, were 0.17 eV (5%) for 19 sublimations of halides, 0.10 eV (9%) for 13 gaseous dimers and adducts, 0.31 eV (33%) for 9 gas reactions that each exchange two to four F for Cl (half of it from InF₃ alone) and 0.33 eV (35%) for 4 reactions that form gaseous acetylacetonates. In the first two groups its values mostly lie above the enthalpies. On r²SCAN+rVV10's structures the four shares were 4, 8, 50 and 52% in HSE06-D3(BJ); 11, 10, 39 and 46% in rev-vdW-DF2; 43, 42, 41 and 53% in RPBE; 4, 5, 35 and 24% in ωB97M-V.", "Energies are electronic ones, extrapolated to no smearing, with no zero-point, thermal or entropy terms and no spin–orbit coupling. They hold for this slab and coverage, and the slab's size wasn't varied for this case."], "reacting_bonds": {"site_and_mechanism": "Al goes to a bridging F of the same Sr atom", "bonds_to_form": ["C84–Sr21", "Al82–F71"], "bonds_to_break": ["Al82–C84"], "bonds_free_to_break_or_stay": ["F71–Sr19", "F71–Sr21", "F71–Sr24"]}, "outcome": "One saddle was found on the path. The step's largest rise is from the path's start to the products apart.", "values": [{"quantity": "barrier", "definition": "The energy of the saddle less that of the path's start.", "eV": {"r²SCAN+rVV10": 2.48, "HSE06-D3(BJ)": 2.53, "rev-vdW-DF2": 2.42, "RPBE": 2.35, "ωB97M-V": 2.47}, "agreement": "The slab's 4 methods with dispersion span 0.11 eV, or 4% of r²SCAN+rVV10's value.", "zero_point_term_to_add_eV": {"r²SCAN+rVV10": -0.04}}, {"quantity": "saddle's energy from the gas", "definition": "The energy of the saddle less that of the reactants apart. It's negative where the saddle lies below the gas's level.", "eV": {"r²SCAN+rVV10": 0.45, "HSE06-D3(BJ)": 0.42, "rev-vdW-DF2": 0.73, "RPBE": 1.56, "ωB97M-V": 0.53}, "agreement": "The slab's 4 methods with dispersion agree on the sign, and span 0.31 eV, or 69% of r²SCAN+rVV10's value. RPBE, without dispersion, has the same sign as r²SCAN+rVV10.", "zero_point_term_to_add_eV": {"r²SCAN+rVV10": 0.03}}, {"quantity": "reverse barrier", "definition": "The energy of the saddle less that of the path's end.", "eV": {"r²SCAN+rVV10": 1.46, "HSE06-D3(BJ)": 1.48, "rev-vdW-DF2": 1.37, "RPBE": 1.23, "ωB97M-V": 1.46}, "agreement": "The slab's 4 methods with dispersion span 0.11 eV, or 8% of r²SCAN+rVV10's value.", "zero_point_term_to_add_eV": {"r²SCAN+rVV10": 0.0}}, {"quantity": "largest rise", "definition": "Each method's own largest rise from one state to a later one, between the reactants and the products, among the states that it calculated. In r²SCAN+rVV10 it's from the path's start to the products apart.", "eV": {"r²SCAN+rVV10": 3.23, "HSE06-D3(BJ)": 3.29, "rev-vdW-DF2": 2.9, "RPBE": 2.35, "ωB97M-V": 3.13}, "agreement": "The slab's 4 methods with dispersion span 0.39 eV, or 12% of r²SCAN+rVV10's value.", "zero_point_term_to_add_eV": {"r²SCAN+rVV10": -0.12}}, {"quantity": "adsorption energy", "definition": "The energy of the path's start less that of the reactants apart. It's negative where the gas binds. That state is a chemically bound adduct, with Al82–F71 formed. Only places near the reacting sites were searched.", "eV": {"r²SCAN+rVV10": -2.03, "HSE06-D3(BJ)": -2.11, "rev-vdW-DF2": -1.69, "RPBE": -0.79, "ωB97M-V": -1.95}, "agreement": "The slab's 4 methods with dispersion agree on the sign, and span 0.42 eV, or 21% of r²SCAN+rVV10's value. RPBE, without dispersion, has the same sign as r²SCAN+rVV10.", "zero_point_term_to_add_eV": {"r²SCAN+rVV10": 0.07}}, {"quantity": "reaction energy", "definition": "The energy of the products apart less that of the reactants apart. It's negative where the step releases energy. The surface after was relaxed from this path's end, and may not be in its lowest form.", "eV": {"r²SCAN+rVV10": 1.19, "HSE06-D3(BJ)": 1.18, "rev-vdW-DF2": 1.22, "RPBE": 1.33, "ωB97M-V": 1.18}, "agreement": "The slab's 4 methods with dispersion agree on the sign, and span 0.04 eV, or 3% of r²SCAN+rVV10's value. RPBE, without dispersion, has the same sign as r²SCAN+rVV10.", "zero_point_term_to_add_eV": {"r²SCAN+rVV10": -0.04}}, {"quantity": "reaction energy before anything leaves", "definition": "The energy of the path's end less that of the reactants apart.", "eV": {"r²SCAN+rVV10": -1.01, "HSE06-D3(BJ)": -1.06, "rev-vdW-DF2": -0.63, "RPBE": 0.33, "ωB97M-V": -0.93}, "agreement": "The slab's 4 methods with dispersion agree on the sign, and span 0.43 eV, or 43% of r²SCAN+rVV10's value. RPBE, without dispersion, has the opposite sign to r²SCAN+rVV10.", "zero_point_term_to_add_eV": {"r²SCAN+rVV10": 0.03}}, {"quantity": "desorption energy of what leaves", "definition": "The energy of the products apart less that of the path's end. It includes the surface's relaxation afterwards, and no barrier to it was searched for.", "eV": {"r²SCAN+rVV10": 2.21, "HSE06-D3(BJ)": 2.24, "rev-vdW-DF2": 1.85, "RPBE": 1.0, "ωB97M-V": 2.11}, "agreement": "The slab's 4 methods with dispersion agree on the sign, and span 0.39 eV, or 18% of r²SCAN+rVV10's value. RPBE, without dispersion, has the same sign as r²SCAN+rVV10.", "zero_point_term_to_add_eV": {"r²SCAN+rVV10": -0.08}}], "rate_constants": {"about": "log₁₀ of rates in s⁻¹ over one saddle at one site, by harmonic transition-state theory. Each takes its method's energies, and r²SCAN+rVV10's quantum vibrations of the atoms that the zero-point terms cover, with those under 50 cm⁻¹ raised to that. The spread is that of the methods with dispersion. It isn't the whole error, since tunnelling, other paths, anharmonic motion and the other atoms' entropy are left out. None is given where a barrier is too low for the theory, or from a molecule that the method binds by under 3kT. They haven't been checked against measurements, and aren't rates of growth or etching.", "tables": [{"of": "From the gas over the saddle. It's for a free site and an ideal gas at 1 Torr, and holds while adsorbed molecules mostly desorb again. None is given where they would mostly fill the site. The products lie above this saddle, so the whole step can be far slower.", "rates": [{"celsius": 350, "log10_per_second": {"r²SCAN+rVV10": null, "HSE06-D3(BJ)": null, "rev-vdW-DF2": -7.2, "RPBE": -13.9, "ωB97M-V": null}}]}, {"of": "From the path's start over the saddle. The molecule can desorb instead, so this doesn't rank gases by how readily they react. The products lie above this saddle, so the whole step can be far slower.", "rates": [{"celsius": 150, "log10_per_second": {"r²SCAN+rVV10": -16.5, "HSE06-D3(BJ)": -17.1, "rev-vdW-DF2": -15.8, "RPBE": -15.0, "ωB97M-V": -16.4}, "spread_in_decades": 1.3}, {"celsius": 250, "log10_per_second": {"r²SCAN+rVV10": -10.9, "HSE06-D3(BJ)": -11.4, "rev-vdW-DF2": -10.4, "RPBE": -9.7, "ωB97M-V": -10.9}, "spread_in_decades": 1.0}, {"celsius": 350, "log10_per_second": {"r²SCAN+rVV10": -7.1, "HSE06-D3(BJ)": -7.6, "rev-vdW-DF2": -6.7, "RPBE": -6.1, "ωB97M-V": -7.1}, "spread_in_decades": 0.9}]}, {"of": "Backwards from the path's end over the saddle. The molecule can desorb instead, so this doesn't rank gases by how readily they react.", "rates": [{"celsius": 150, "log10_per_second": {"r²SCAN+rVV10": -4.7, "HSE06-D3(BJ)": -5.0, "rev-vdW-DF2": -3.6, "RPBE": -2.1, "ωB97M-V": -4.7}, "spread_in_decades": 1.4}, {"celsius": 250, "log10_per_second": {"r²SCAN+rVV10": -1.4, "HSE06-D3(BJ)": -1.6, "rev-vdW-DF2": -0.5, "RPBE": 0.8, "ωB97M-V": -1.4}, "spread_in_decades": 1.1}, {"celsius": 350, "log10_per_second": {"r²SCAN+rVV10": 0.8, "HSE06-D3(BJ)": 0.7, "rev-vdW-DF2": 1.6, "RPBE": 2.7, "ωB97M-V": 0.9}, "spread_in_decades": 0.9}]}]}, "notes": ["The bond Al82–F71 is already made at the path's start, so the reagent is chemically bound there, and any barrier to that bond's forming is unknown."], "states": {"about": "All of these are r²SCAN+rVV10's, unless a key names another method. An atom's number is its place in the cell, and a bonded neighbour is any atom within about 1.3 times the sum of the covalent radii, which at a saddle can be a mere contact. Energies count from the surface before the step, with any arriving gas far away. An imaginary wavenumber is from DFT's curvature along a direction that the optimiser's model gave, so its size is a lower limit. Stiff vibrations are the harmonic ones above 1300 cm⁻¹, of the atoms around the reacting bonds alone. A slab's gap and edges are those of the whole thin slab at its k-points, surface states and underside included, so they aren't the material's own. Where a molecule has no bound empty level, its LUMO is a state of its box. The dipole is the whole cell's, and is positive where its positive end is on top.", "in_order": [{"state": "the surface before the step", "is": "a minimum", "lengths_Å": {"F71–Sr19": 2.49, "F71–Sr21": 2.49, "F71–Sr24": 2.49}, "bonded_neighbours_Å": {"Sr19": "F58 2.48, F72 2.48, F71 2.49, F69 2.49, F59 2.50, F63 2.50, F61 2.50", "Sr21": "F45 2.47, F71 2.49, F70 2.49, F65 2.49, F43 2.50, F63 2.50, F44 2.50", "Sr24": "F38 2.47, F68 2.49, F64 2.49, F71 2.49, F61 2.50, F37 2.50, F43 2.50", "F71": "Sr21 2.49, Sr19 2.49, Sr24 2.49"}, "bader_charges_e": {"Sr19": 1.72, "Sr21": 1.72, "Sr24": 1.72, "F71": -0.87}, "gap_eV": {"r²SCAN+rVV10": 7.2, "HSE06-D3(BJ)": 8.32}, "band_edges_from_the_vacuum_eV": {"r²SCAN+rVV10": {"highest_filled": -8.15, "lowest_empty": -0.95}, "HSE06-D3(BJ)": {"highest_filled": -9.22, "lowest_empty": -0.9}}, "dipole_e_Å": 0.0}, {"state": "the arriving gas", "is": "a molecule of AlC₂H₆Cl", "lengths_Å": {"Al82–C84": 1.94}, "bonded_neighbours_Å": {"Al82": "C88 1.94, C84 1.94, Cl83 2.11", "C84": "H85 1.09, H87 1.09, H86 1.09, Al82 1.94"}, "bader_charges_e": {"Al82": 2.36, "C84": -0.77}, "homo_lumo_gap_eV": {"r²SCAN+rVV10": 5.82, "HSE06-D3(BJ)": 6.49}}, {"state": "the path's start", "is": "a minimum", "energy_eV": -2.03, "lengths_Å": {"C84–Sr21": 3.2, "Al82–F71": 1.79, "Al82–C84": 1.96, "F71–Sr19": 2.6, "F71–Sr21": 2.6, "F71–Sr24": 2.67}, "bonded_neighbours_Å": {"Sr19": "F59 2.43, F69 2.45, F72 2.46, F58 2.47, F61 2.49, F63 2.51, F71 2.60, C88 3.19", "Sr21": "F44 2.43, F65 2.45, F70 2.45, F45 2.47, F43 2.49, F63 2.51, F71 2.60, C84 3.20", "Sr24": "F68 2.45, F37 2.45, F64 2.45, F38 2.51, F43 2.52, F61 2.52, F71 2.67, Cl83 3.11", "F71": "Al82 1.79, Sr19 2.60, Sr21 2.60, Sr24 2.67", "Al82": "F71 1.79, C84 1.96, C88 1.96, Cl83 2.18", "C84": "H85 1.09, H87 1.10, H86 1.10, Al82 1.96, Sr21 3.20"}, "bader_charges_e": {"Sr19": 1.72, "Sr21": 1.72, "Sr24": 1.71, "F71": -0.91, "Al82": 2.45, "C84": -0.76, "sum over the atoms from the gas": 0.03}, "gap_eV": {"r²SCAN+rVV10": 5.29, "HSE06-D3(BJ)": 5.94}, "dipole_e_Å": -0.36, "other_bonds_since_the_reactants": "Sr19–C88 and Sr24–Cl83 formed"}, {"state": "the saddle", "is": "a saddle", "energy_eV": 0.45, "lengths_Å": {"C84–Sr21": 3.75, "Al82–F71": 1.71, "Al82–C84": 2.75, "F71–Sr19": 4.55, "F71–Sr21": 7.18, "F71–Sr24": 4.79}, "angles_deg": {"Al82–C84–Sr21": 160, "F71–Sr21–C84": 110, "C84–Al82–F71": 110, "Sr19–F71–Al82": 52, "Sr21–F71–Al82": 96, "Sr24–F71–Al82": 82}, "imaginary_wavenumber_per_cm": 135, "bonded_neighbours_Å": {"Sr19": "F58 2.42, F59 2.43, F63 2.43, F72 2.44, F69 2.44, F61 2.52, H85 2.59, H86 2.60, C84 2.73", "Sr21": "F70 2.43, F44 2.43, F65 2.44, F43 2.46, F63 2.47, F45 2.48", "Sr24": "F68 2.41, F64 2.47, F37 2.48, F43 2.48, F38 2.49, F61 2.53, C84 2.94", "F71": "Al82 1.71, Sr23 2.47", "Al82": "F71 1.71, F69 2.17, C88 1.96, Cl83 2.16", "C84": "H87 1.09, H85 1.10, H86 1.11, Sr19 2.73, Sr24 2.94"}, "bader_charges_e": {"Sr19": 1.68, "Sr21": 1.71, "Sr24": 1.7, "F71": -0.89, "Al82": 2.46, "C84": -0.57}, "gap_eV": {"r²SCAN+rVV10": 4.01, "HSE06-D3(BJ)": 4.55}, "dipole_e_Å": -0.99, "other_bonds_since_the_reactants": "Sr19–H85, Sr19–H86, Sr23–F71 and F69–Al82 formed"}, {"state": "the path's end", "is": "a minimum", "energy_eV": -1.01, "lengths_Å": {"C84–Sr21": 2.75, "Al82–F71": 1.69, "Al82–C84": 4.62, "F71–Sr19": 4.49, "F71–Sr21": 7.27, "F71–Sr24": 4.89}, "bonded_neighbours_Å": {"Sr19": "F63 2.43, F72 2.43, F61 2.49, F58 2.50, F59 2.53, F69 2.60, C84 2.90, Cl83 3.39", "Sr21": "F65 2.44, F63 2.47, F70 2.47, F45 2.47, F44 2.49, F43 2.51, H87 2.70, C84 2.75", "Sr24": "F68 2.45, F38 2.47, F64 2.47, F37 2.50, F43 2.50, F61 2.55, C84 2.79", "F71": "Al82 1.69, Sr23 2.62", "Al82": "F71 1.69, F69 1.77, C88 1.94, Cl83 2.14", "C84": "H86 1.10, H85 1.11, H87 1.11, Sr21 2.75, Sr24 2.79, Sr19 2.90"}, "bader_charges_e": {"Sr19": 1.7, "Sr21": 1.69, "Sr24": 1.7, "F71": -0.89, "Al82": 2.51, "C84": -0.59}, "gap_eV": {"r²SCAN+rVV10": 4.03, "HSE06-D3(BJ)": 4.64}, "dipole_e_Å": -0.46, "other_bonds_since_the_reactants": "Sr19–Cl83, Sr19–C84, Sr21–H87, Sr23–F71, Sr24–C84 and F69–Al82 formed"}, {"state": "the surface after the step", "is": "a minimum", "lengths_Å": {"C84–Sr21": 2.85}, "stiff_vibrations_per_cm": [1473, 1474, 2882, 2935, 2939], "bonded_neighbours_Å": {"Sr19": "F58 2.48, F72 2.48, F69 2.48, F59 2.49, F61 2.49, F63 2.49, C84 2.86", "Sr21": "F70 2.48, F65 2.48, F45 2.48, F44 2.49, F63 2.49, F43 2.49, C84 2.85", "Sr24": "F68 2.48, F64 2.48, F38 2.48, F37 2.49, F61 2.49, F43 2.49, C84 2.85", "C84": "H86 1.11, H85 1.11, H87 1.11, Sr24 2.85, Sr21 2.85, Sr19 2.86"}, "bader_charges_e": {"Sr19": 1.7, "Sr21": 1.7, "Sr24": 1.7, "C84": -0.57}, "gap_eV": {"r²SCAN+rVV10": 4.07, "HSE06-D3(BJ)": 4.7}, "band_edges_from_the_vacuum_eV": {"r²SCAN+rVV10": {"highest_filled": -5.15, "lowest_empty": -1.09}, "HSE06-D3(BJ)": {"highest_filled": -5.74, "lowest_empty": -1.03}}, "dipole_e_Å": -0.11, "other_bonds_since_the_reactants": "Sr19–C84 and Sr24–C84 formed"}, {"state": "the leaving gas", "is": "a molecule of AlCH₃ClF", "lengths_Å": {"Al82–F71": 1.64}, "stiff_vibrations_per_cm": [1445, 1445, 3035, 3099, 3124], "bonded_neighbours_Å": {"F71": "Al82 1.64", "Al82": "F71 1.64, C88 1.92, Cl83 2.09"}, "bader_charges_e": {"F71": -0.89, "Al82": 2.44}, "homo_lumo_gap_eV": {"r²SCAN+rVV10": 6.89, "HSE06-D3(BJ)": 7.4}}]}, "structures": {"about": "Positions in Å of the reacting groups and the atoms that hold them, with the vacuum along +z. The minima and saddles are r²SCAN+rVV10's. The slab is periodic in its plane, so two bonded atoms may be printed a cell apart.", "the path's start": "Sr19 6.03 3.58 13.45; Sr21 10.27 3.58 13.45; Sr23 4.08 -0.01 13.45; Sr24 8.15 -0.10 13.50; F37 8.15 -2.38 12.59; F38 8.15 -0.02 10.99; F43 10.13 1.22 12.66; F44 12.24 4.71 12.58; F45 10.20 3.54 10.98; F58 6.10 3.54 10.98; F59 4.06 4.71 12.58; F61 6.18 1.22 12.66; F63 8.15 4.65 12.65; F64 10.23 -1.21 14.18; F65 12.26 2.35 14.22; F68 6.08 -1.22 14.18; F69 4.05 2.35 14.22; F70 10.20 5.91 14.22; F71 8.15 2.41 14.39; F72 6.11 5.91 14.22; Al82 8.15 2.50 16.18; Cl83 8.13 0.35 16.58; C84 9.86 3.35 16.61; H85 9.99 3.39 17.70; H86 9.94 4.39 16.27; H87 10.74 2.81 16.24; C88 6.44 3.37 16.61; H89 6.37 4.41 16.26; H90 5.56 2.83 16.24; H91 6.31 3.42 17.69", "the saddle": "Sr19 6.10 3.61 13.31; Sr21 10.27 3.57 13.47; Sr23 4.06 -0.07 13.52; Sr24 8.12 -0.04 13.46; F37 8.16 -2.36 12.59; F38 8.15 -0.01 10.97; F43 10.09 1.25 12.68; F44 12.25 4.69 12.62; F45 10.21 3.54 10.99; F58 6.12 3.55 10.89; F59 4.05 4.70 12.58; F61 6.11 1.20 12.55; F63 8.20 4.62 12.62; F64 10.18 -1.17 14.21; F65 12.24 2.36 14.25; F68 6.13 -1.21 14.18; F69 4.26 2.40 14.36; F70 10.20 5.87 14.24; F71 4.05 0.51 15.92; F72 6.11 5.89 14.17; Al82 4.81 1.96 16.41; Cl83 5.82 1.29 18.20; C84 7.30 2.14 15.26; H85 7.01 3.11 15.68; H86 6.42 1.58 14.89; H87 7.70 1.58 16.11; C88 3.98 3.70 16.76; H89 4.40 4.50 16.14; H90 2.90 3.67 16.56; H91 4.10 4.01 17.80", "the path's end": "Sr19 6.21 3.59 13.50; Sr21 10.20 3.54 13.42; Sr23 4.08 -0.11 13.52; Sr24 8.16 -0.03 13.45; F37 8.17 -2.37 12.58; F38 8.13 0.00 10.98; F43 10.16 1.17 12.58; F44 12.20 4.73 12.56; F45 10.19 3.53 10.94; F58 6.13 3.54 11.00; F59 4.07 4.65 12.64; F61 6.07 1.23 12.70; F63 8.17 4.69 12.59; F64 10.19 -1.19 14.23; F65 12.19 2.35 14.16; F68 6.15 -1.22 14.20; F69 4.02 2.48 14.38; F70 10.20 5.88 14.22; F71 4.06 0.57 16.05; F72 6.13 5.91 14.21; Al82 3.84 2.25 16.12; Cl83 5.54 3.34 16.82; C84 8.32 2.28 14.99; H85 8.40 3.19 15.62; H86 7.58 1.70 15.57; H87 9.27 1.76 15.22; C88 2.11 2.95 16.63; H89 2.03 4.02 16.44; H90 1.25 2.46 16.15; H91 1.95 2.84 17.71"}, "run_times": ["search for a molecule's low forms with the learned potential OrbMol-v2, 2 runs (7 to 10 atoms): 16 to 21 s each on 8 vCPUs (AMD EPYC).", "search for the step's paths with the learned potential PET-MAD and D3(BJ) (91 atoms): 5,317 s on 16 vCPUs (AMD EPYC).", "r²SCAN+rVV10 relaxation, with the learned potential PET-MAD choosing the steps, 8 runs (81 to 91 atoms): 25 to 214 s each on 16 vCPUs (AMD EPYC, Intel Xeon).", "r²SCAN+rVV10 single point, with a search for lower electronic states, 11 runs (81 to 91 atoms): 44 to 186 s each on 16 vCPUs (AMD EPYC, AMD EPYC 9755, Intel Xeon).", "r²SCAN+rVV10 relaxation of a molecule in the DFT code, with the learned potential PET-MAD choosing the steps, 3 runs (7 to 10 atoms): 19 to 63 s each on 8 vCPUs (AMD EPYC, Intel Xeon).", "r²SCAN+rVV10 single point of a molecule in the DFT code, with a search for lower electronic states, 5 runs (7 to 10 atoms): 25 to 54 s each on 8 vCPUs (AMD EPYC).", "r²SCAN+rVV10 search for saddles and their ends in the DFT code, with the learned potential PET-MAD choosing the steps (91 atoms): 957 s on 16 vCPUs (AMD EPYC).", "rev-vdW-DF2 single point of a molecule in the DFT code, with a search for lower electronic states, 4 runs (7 to 10 atoms): 18 to 37 s each on 8 vCPUs (AMD EPYC).", "RPBE single point of a molecule in the DFT code, with a search for lower electronic states, 4 runs (7 to 10 atoms): 11 to 24 s each on 8 vCPUs (AMD EPYC, AMD EPYC 9755).", "HSE06-D3(BJ) single point of a molecule in the DFT code, with a search for lower electronic states, 4 runs (7 to 10 atoms): 22 to 42 s each on 8 vCPUs (AMD EPYC).", "ωB97M-V single point of a molecule in the DFT code, with a search for lower electronic states, 2 runs (7 to 10 atoms): 50 to 58 s each on 8 vCPUs (AMD EPYC).", "rev-vdW-DF2 single point, with a search for lower electronic states, 3 runs (81 to 84 atoms): 30 to 116 s each on 16 vCPUs (AMD EPYC, Intel Xeon).", "RPBE single point, with a search for lower electronic states, 3 runs (81 to 84 atoms): 20 to 112 s each on 16 vCPUs (AMD EPYC, Intel Xeon).", "HSE06-D3(BJ) single point, with a search for lower electronic states (81 atoms): 14 s on one H100.", "ωB97M-V single point, with a search for lower electronic states (81 atoms): 21 s on one H100.", "rev-vdW-DF2 single points on 4 structures in the DFT code, with a search for lower electronic states (91 atoms): 305 s on 16 vCPUs (Intel Xeon).", "RPBE single points on 4 structures in the DFT code, with a search for lower electronic states (91 atoms): 196 s on 16 vCPUs (AMD EPYC 9755).", "HSE06-D3(BJ) single points on 4 structures in the DFT code, with a search for lower electronic states (91 atoms): 55 s on one H100.", "ωB97M-V single points on 4 structures in the DFT code, with a search for lower electronic states (91 atoms): 120 s on one H100.", "r²SCAN+rVV10 force constants by finite differences in the DFT code, 5 runs (81 to 91 atoms): 280 to 1,866 s each on 16 vCPUs (AMD EPYC, AMD EPYC 9755, Intel Xeon).", "r²SCAN+rVV10 force constants by finite differences in the DFT code, 2 runs (7 to 10 atoms): 241 to 243 s each on 8 vCPUs (AMD EPYC, AMD EPYC 9755).", "search for bound states with the learned potential PET-MAD and D3(BJ) (91 atoms): 206 s on 16 vCPUs (Intel Xeon).", "HSE06-D3(BJ) single point, with a search for lower electronic states (81 atoms): 14 s on one H200.", "ωB97M-V single point, with a search for lower electronic states (81 atoms): 20 s on one H200.", "search for low forms with the learned potential PET-MAD and D3(BJ) (84 atoms): 858 s on 16 vCPUs (Intel Xeon).", "HSE06-D3(BJ) single point, with a search for lower electronic states (84 atoms): 241 s on 16 vCPUs (AMD EPYC).", "ωB97M-V single point, with a search for lower electronic states (84 atoms): 1,108 s on 16 vCPUs (Intel Xeon).", "r²SCAN+rVV10 relaxation of a molecule in the DFT code, with the learned potential OrbMol-v2 choosing the steps, 2 runs (7 to 10 atoms): 19 to 20 s each on 16 vCPUs (AMD EPYC).", "a run of the DFT code that needed more memory, 2 runs (7 to 10 atoms): 33 to 47 s each on 8 vCPUs (AMD EPYC).", "ωB97M-V single point of a molecule in the DFT code, with a search for lower electronic states, 2 runs (7 to 10 atoms): 16 to 17 s each on one H200."]}